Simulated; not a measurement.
{"property": "XPS core-level shifts at a defect", "host": "zinc-blende InP", "formula": "InP", "space_group": "F-43m", "defect": "Tc on a site of In", "symbol": "Tc_In(0)", "charge": 0, "series": ["Core-level shifts of the host's atoms around a guest on a site of In in zinc-blende InP"], "method": "Every value is calculated by DFT, and not measured, in the plane-wave PAW program VASP 6.6.1. The cell has 216 sites, on a lattice from r²SCAN in our DFT code, with one mean-value k-point, a cutoff of 320 eV and the PAW files In, P_GW and Tc_pv. The In that gets a hole has In_d instead, whose d shell is in the valence, both with the hole and without, but not in the relaxation or the table of atoms. The start is the lowest state of this charge in an earlier search of many sites, shapes and spins, in r²SCAN and HSE06. Its relaxation is in the meta-GGA r²SCAN, as a closed shell. That state's bonds, charges and core levels are used to choose at most three atoms, within 5.5 Å of the defect. On that structure, r²SCAN, the screened hybrid HSE06 and the GGA PBEsol give each one's binding energy as the difference of two total energies (ΔSCF), without and with a whole core hole. Its electron leaves the cell, the valence electrons relax, and the atoms and the other core electrons are held. The hole has no spin, and there is no spin–orbit coupling. Such an energy holds a constant of the PAW file, so only its shift is given, from a reference in the same supercell. Our own code aligns each cell with the perfect one by its far atoms' core levels, and takes out the potential of a charged defect's images, as Kumagai and Oba's point charges (Phys. Rev. B 89, 195205) in the crystal's calculated static permittivity. Bader charges are from critic2, with the smooth valence density summed in the whole density's basins, so they can differ from all-electron ones. The warm-ups start from neutral atoms' density, which in a charged cell draws a harmless warning from VASP's mixer (BRMIX).", "definitions": "A positive shift is to a higher binding energy. It's that between two peaks of one sample, with one Fermi level, in the limit of few defects. A defect that moves the Fermi level also moves all the peaks together, which isn't counted. A charged defect's own potential is counted, with no screening by free carriers or by a nearby defect of the other sign. The initial-state part is from the Kohn–Sham core level in the ground state, and the screening part is the rest, which is negative where the electrons screen the hole better than at the reference. The final state is the one that an SCF with a closed shell reached, and there are no satellites, widths or intensities. Few atoms lie beside a dilute defect, so a shift doesn't show that its peak could be seen. A small v is a vacancy.", "lab_check": "This method missed its lab check, whose mark was a mean miss of 25%. On 36 shifts of a host's atom with one or two known bonds changed, r²SCAN's mean miss was 0.63 eV, or 56% of the measured shifts' mean size (59% in HSE06 and 52% in PBEsol). Of the 34 that were measured at 0.3 eV or more, it gave 33 the right sign and 1 almost no shift, but it gave the smaller shift of Si–H in silicon the wrong sign. All are lines of O, C, Si, Ge or As, so no metal's line was checked, and none was measured at a lone defect in a bulk crystal. They are of the same bond at a surface, at an interface or in a film, where its strain, screening and charge differ. Our shift was too large in 13 of the 14 where our defect was charged (mostly O–H), and too small in 15 of the 22 where it was neutral. On 6 shifts between two forms of a guest, mostly in heavily doped or implanted samples, r²SCAN's mean miss was 2.55 eV (89%), with every sign right. Most of that miss is from two shifts in SiO₂ between forms of opposite charge, which it made about 2.5 times too large.", "known_error": "In our tests in r²SCAN, a cell about twice as large moved 35 shifts at 16 charged defects by a mean 0.02 eV (1.5% of their mean size) and at most 0.08, and 12 shifts at 6 neutral ones by a mean 0.04 eV (6%) and at most 0.15, at a deep defect in silicon. A cutoff of 600 eV with harder PAW files for the light elements moved 20 shifts by a mean 0.01 eV (0.7%). Like atoms' core levels in the perfect cells differ by up to 0.04 eV, and mostly by under 0.01, so a shift of under 0.1 eV means little. Searching 47 defects again, with three times the random moves, found a state that was over 0.1 eV lower at 5 of their 154 stable charges (3%), all in oxides.", "notes": ["Tc's own line isn't given, as this defect is the reference for Tc's other forms in this crystal.", "With one k-point, atoms that should be alike beside a deep defect in silicon can differ in their places and shifts, and the most shifted of them is the one given. This host's narrow gap probably gives it the same error.", "In our tests on a few gas molecules, the frozen core of this PAW file for P made P 2p shifts about 8% larger than all-electron ΔSCF's in PySCF."], "lines": [{"line": "P 2p", "atom": "P2", "which": "the P whose bonds the defect changes most, or one of several such, which is on or near a site of its own, 2.3 Å from the nearest part of the defect", "neighbours_in_r²SCAN": "1 Tc at 2.30 Å and 3 In at 2.60 Å", "Bader_charge_in_r²SCAN_e": -0.68, "against": "the line of P in the perfect crystal", "shift_eV": {"r²SCAN": 0.14, "HSE06": 0.11, "PBEsol": 0.12}, "agreement_between_methods": "The three methods agree on the sign. They span 0.03 eV, or 24% of their mean size.", "parts_in_r²SCAN_eV": {"initial_state": 0.17, "screening": -0.03}, "alignment_and_images_included_in_r²SCAN_eV": -0.01, "reference_sites_in_r²SCAN": [{"neighbours": "4 In at 2.56 Å", "Bader_charge_e": -0.82}]}, {"line": "In 3d", "atom": "In14", "which": "of the In at and around the defect, the one with the largest initial-state shift, which is on or near a site of its own, 4.1 Å from the nearest part of the defect", "neighbours_in_r²SCAN": "4 P at 2.56 to 2.60 Å", "Bader_charge_in_r²SCAN_e": 0.8, "against": "the line of In in the perfect crystal", "shift_eV": {"r²SCAN": -0.11, "HSE06": -0.09, "PBEsol": -0.13}, "agreement_between_methods": "The three methods don't settle the sign, as at least one is within 0.1 eV of zero. They span 0.04 eV, or 36% of their mean size.", "parts_in_r²SCAN_eV": {"initial_state": -0.03, "screening": -0.08}, "alignment_and_images_included_in_r²SCAN_eV": -0.01, "reference_sites_in_r²SCAN": [{"neighbours": "4 P at 2.56 Å", "Bader_charge_e": 0.82}]}], "structure_in_r²SCAN": {"shape": "One Tc lies on a 4-fold site of In, with 4 P at 2.30 to 2.31 Å.", "largest_force_eV_per_Å": 0.02, "triplet_above_the_closed_shell_at_this_structure_and_k_point_eV": 0.73, "nearest_and_most_shifted_atoms": {"columns": "atom, x, y and z (Å from the defect's middle), Bader charge (e), and initial-state shift (eV; In 3d and P 2p) from its own site in the perfect crystal, or for one of the defect's own atoms from its reference. The initial-state shifts of In are rough here, with the d shell frozen, which has moved them by up to 0.6 eV, or more than their size", "rows": ["Tc1 0.000 0.000 0.000 +0.42 –", "P2 1.327 -1.328 -1.334 -0.68 +0.17", "P3 -1.333 -1.329 1.328 -0.68 +0.17", "P4 1.330 1.333 1.328 -0.68 +0.17", "P5 -1.331 1.332 -1.330 -0.69 +0.15", "In6 2.908 -2.910 -0.002 +0.81 +0.00", "In7 0.000 -2.910 2.909 +0.81 +0.00", "In8 2.910 0.000 2.909 +0.81 +0.00", "In9 -0.004 2.913 2.908 +0.80 -0.01", "In10 -2.914 0.004 2.908 +0.80 -0.01", "In11 2.910 2.913 -0.005 +0.80 -0.01", "In12 -2.913 -2.910 -0.005 +0.80 -0.01", "In13 2.909 0.003 -2.914 +0.80 -0.01", "In14 -0.004 -2.910 -2.914 +0.80 -0.01", "In15 -2.912 0.000 -2.912 +0.81 +0.00", "In16 0.000 2.912 -2.913 +0.81 +0.00", "P17 -4.430 -1.474 -1.478 -0.82 -0.05", "P18 1.474 4.430 -1.479 -0.82 -0.05", "P19 1.473 1.477 -4.432 -0.82 -0.05", "P20 -1.477 -1.474 -4.431 -0.82 -0.05"]}, "primitive_cell_Å": ["2.9534 -2.9534 0.0000", "-2.9534 0.0000 -2.9533", "2.9534 2.9534 0.0000"], "supercell_matrix": [[-3, -6, -3], [-3, 0, 3], [-3, 0, -3]], "nearest_image_Å": 17.7}, "run_times": ["r²SCAN relaxation in VASP, with core levels and a triplet's single point (216 atoms): 1,505 s on 16 vCPUs (AMD EPYC).", "r²SCAN relaxation of the perfect cell in VASP, with core levels (216 atoms): 286 s on 16 vCPUs (Intel Xeon).", "r²SCAN single point in VASP, and its Bader charges in critic2, 2 runs (216 atoms): 446 to 510 s each on 16 vCPUs (AMD EPYC).", "r²SCAN single points without a core hole and with each, in VASP, from a semilocal warm-up, 4 runs (216 atoms): 671 to 1,430 s each on 16 vCPUs (AMD EPYC).", "HSE06 single point without a core hole, in VASP, from a semilocal warm-up, 4 runs (216 atoms): 1,808 to 2,700 s each on 16 vCPUs (AMD EPYC, Intel Xeon).", "HSE06 single point with a core hole, in VASP, from a semilocal warm-up, 4 runs (216 atoms): 2,112 to 2,738 s each on 16 vCPUs (AMD EPYC, Intel Xeon).", "PBEsol single points without a core hole and with each, in VASP, from a semilocal warm-up, 4 runs (216 atoms): 291 to 1,140 s each on 16 vCPUs (AMD EPYC).", "PBEsol single point without a core hole, in VASP, from a semilocal warm-up (216 atoms): 126 s on 16 vCPUs (Intel Xeon)."]}